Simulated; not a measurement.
{"formula": "La3ZnGaSe7", "space_group": "P6_3", "property": "point defect", "of": {"defect": "N on Se's site", "site": ["Se", "2b", "1/3", "2/3", 0.2146]}, "method": {"name": "HSE06 supercell at one k-point, with the atoms held where r²SCAN+rVV10 left them after a search in PBEsol, and corrected for its size", "program": "VASP 6.6.1, with our DFT code for the band gap and the permittivities, and pydefect 0.10.1 for the correction"}, "notes": ["Charges from +3 to −1 were calculated, in a supercell of 48 atoms whose images lie 10.6 Å apart. There, at one mean-value k-point, away from Γ, VASP relaxed 18 defect structures with PBEsol, and then, with r²SCAN+rVV10, the best at each charge that the defect held. A relaxation stops, often at its first step in the second functional, once it is predicted to gain under 4 meV more in the first or 8 meV in the second, and that gain is counted. One that runs out of steps may have up to 50 meV left. The size correction (after Kumagai and Oba) uses a static permittivity of 15.5 to 16.6 by axis. Of three sites it is on the one that is lowest at a charge of −1, by 0.02 and 0.50 eV in PBEsol. Its other charges were started only there, and on another site its levels may differ.", "Only the nearest neighbours are listed, so longer bonds may be left out.", "The remaining notes are on the crystal's structure and ground state.", "The gap in r²SCAN+rVV10 is typically 20 to 30% too narrow, by our tests."], "caution": "Some of these results are doubtful; see the notes after them.", "values": {"host_band_gap_eV": 2.45, "stable_charges": [0, -1], "transition_levels": [{"charges": "0/-1", "above_valence_band_eV": 0.03, "below_conduction_band_eV": 2.42, "kind": "shallow acceptor"}]}, "structure": {"cell": {"a": 10.616, "c": 6.366}, "sites": [["La", "6c", 0.1458, 0.3744, 0], ["Zn", "2a", 0, 0, 0.4359], ["Ga", "2b", "1/3", "2/3", 0.5872], ["Se", "2b", "1/3", "2/3", 0.2146], ["Se", "6c", 0.0934, 0.5736, 0.7328], ["Se", "6c", 0.1007, 0.2547, 0.4677]], "relaxed_in": "r²SCAN+rVV10", "starting_structure": "a guess, made by putting other elements into another crystal's structure, and relaxing or resizing it with learned potentials"}, "ground_state": {"method": "r²SCAN+rVV10", "program": "our DFT code", "energy_above_hull_meV_per_atom": 0, "magnetic_order": "none"}, "notes_on_the_results": {"notes": ["VASP then ran HSE06 on two of the defect's structures and on the perfect cell, with the atoms held. Those are the states that were stable in r²SCAN or might become so, and the hybrid hasn't tested any other charge. The valence-band top is the perfect cell's highest level, moved by r²SCAN's step from its k-point to the true top, and the gap of 2.5 eV is HSE06's by our DFT code.", "As the Fermi level rises through the gap, the defect's charge goes from 0 to −1. (0/−1) is shallow: no deeper state of its hole was found, and a hydrogen-like model with a calculated band mass of 0.59 free-electron masses binds it by roughly 0.032 eV. No positive state was found to be stable in the gap.", "Counting from the valence-band top, the study from r²SCAN+rVV10's energies, in the same gap, has (0/−1) shallow, about 0.032 eV from the valence-band top by a hydrogen-like model.", "At a charge of −1, it has 1 Ga at 1.94 Å and 3 La at 2.49 to 2.56 Å, where Se had 1 Ga at 2.37 Å and 3 La at 3.05 Å.", "In HSE06 some of the charge is in a band at a charge of 0, so that state is left out.", "Much of the conduction-band bottom lies on La, whose 4f levels r²SCAN+rVV10 misplaces, so the defect's levels are less sure than usual.", "These further numbers aren't settled. A state at a charge of 0 isn't counted, since some of the charge is in a band. If it is counted, then by HSE06's own states, at 0 and −1, (0/−1) lies 0.07 eV inside the valence band. The energy of so spread a hole depends on the cell. At its one k-point, the perfect crystal's highest filled level lies 0.19 eV below the valence-band top, and the hole gains up to 0.11 eV by exchange with itself.", "A shallow level's depth isn't the hybrid's own, since the model takes its mass and permittivity from the study in r²SCAN. HSE06 often makes so wide a gap too narrow, by a few tenths of an eV or, in the widest, by over 2 eV, so levels may lie further from one edge or both than is given, and one just inside the true gap may be missed."], "on_the_method": {"known_error": "Only two deep acceptors' levels were checked, which were 0.06 and 0.13 eV deeper than measured."}}, "run_times": {"this_property": ["Our DFT code, r²SCAN single point (24 atoms, 36 k-points): 31 s on 4 vCPUs (AMD EPYC).", "Our DFT code, r²SCAN single point (24 atoms, 96 k-points): 16 s on 16 vCPUs (AMD EPYC).", "Our DFT code, r²SCAN single point with band energies, 2 runs (24 atoms, 36 k-points): 29 s (bands at 37 k-points) and 53 s (bands at 55 k-points) on 16 vCPUs (AMD EPYC).", "Our DFT code, r²SCAN single point with band energies, 2 runs (24 atoms): 40 s (36 k-points, bands at 6 k-points) and 63 s (45 k-points, bands at 4 k-points) on 4 vCPUs.", "Our DFT code, HSE06 single point with band energies (24 atoms, 36 k-points, bands at 3 k-points): 8.3 min on 32 vCPUs (Intel Xeon).", "Our DFT code, r²SCAN DFPT Γ-point phonons, permittivity and Born charges with their ground state (24 atoms, 45 k-points, further k-points of its own for the field's response): 7.8 min on 16 vCPUs (Intel Xeon).", "pydefect, finite-size charge corrections, 23 runs: 2 to 3 s each on 4 vCPUs (AMD EPYC), summing to 52 s.", "Its runs, timed or not, include those on the perfect crystal, and the semilocal search for the defect's structures."]}}